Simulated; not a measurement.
{"formula": "Rb3VO3S", "space_group": "P2_1/m", "property": "electric field gradients and quadrupole couplings", "method": {"name": "r²SCAN", "program": "dft", "known_error": "In our tests on 74 crystals, 83 quadrupole couplings of various elements lay typically 10% from the measured ones, and within 25% four times in five, though small ones can be far off."}, "notes": ["The gradients are for atoms at rest. Vzz is the tensor's principal value of largest size. A coupling is the size of eQVzz/h, for the isotope's tabulated quadrupole moment Q (Stone, IAEA, INDC(NDS)-0833, 2021). A site's number counts its element's sites in the structure's order.", "The remaining notes are on the crystal's structure and ground state.", "In a chromate or an alkali metal's vanadate, the gap in r²SCAN can be too wide, as four were by 15 to 23% in our tests."], "caution": "Some of these results are doubtful; see the notes after them.", "structure": {"cell": {"a": 6.725, "b": 6.073, "c": 9.164, "beta": 101.48}, "sites": [["Rb", "2e", 0.1806, 0.25, 0.0312], ["Rb", "2e", 0.2449, 0.25, 0.509], ["Rb", "2e", 0.7072, 0.25, 0.2272], ["V", "2e", 0.8067, 0.25, 0.7076], ["O", "2e", 0.692, 0.25, 0.5262], ["O", "4f", 0.0466, 0.5234, 0.2521], ["S", "2e", 0.5729, 0.25, 0.8515]], "relaxed_in": "r²SCAN", "starting_structure": "a guess, made by putting other elements into another crystal's structure, and relaxing or resizing it with learned potentials"}, "values": {"sites": {"Rb1": {"Vzz_1e21_V_per_m2": 4.67, "asymmetry": 0.9, "isotope": "87Rb", "quadrupole_coupling_size_MHz": 15.1, "highest_NQR_line_MHz": 8.49}, "Rb2": {"Vzz_1e21_V_per_m2": 3.59, "asymmetry": 0.84, "isotope": "87Rb", "quadrupole_coupling_size_MHz": 11.6, "highest_NQR_line_MHz": 6.44}, "Rb3": {"Vzz_1e21_V_per_m2": -1.83, "asymmetry": 0.19, "isotope": "87Rb", "quadrupole_coupling_size_MHz": 5.91, "highest_NQR_line_MHz": 2.97}, "V": {"Vzz_1e21_V_per_m2": 4.61, "asymmetry": 0.18, "Vzz_axis": "at 71° to its shortest bond (to O)", "isotope": "51V", "quadrupole_coupling_size_MHz": 5.79, "highest_NQR_line_MHz": 1.24}, "O1": {"Vzz_1e21_V_per_m2": 2.04, "asymmetry": 0.8, "isotope": "17O", "quadrupole_coupling_size_MHz": 1.26, "highest_NQR_line_MHz": 0.346}, "O2": {"Vzz_1e21_V_per_m2": -2.04, "asymmetry": 0.99, "isotope": "17O", "quadrupole_coupling_size_MHz": 1.26, "highest_NQR_line_MHz": 0.334}, "S": {"Vzz_1e21_V_per_m2": 4.04, "asymmetry": 0.06, "isotope": "33S", "quadrupole_coupling_size_MHz": 6.77, "highest_NQR_line_MHz": 3.39}}}, "ground_state": {"method": "r²SCAN", "program": "dft", "energy_above_hull_meV_per_atom": 0, "magnetic_order": "none"}, "notes_on_the_results": {"notes": ["By Löwdin's projections, V's d orbitals hold 3.42 electrons, and dxy + dx²−y² − (dxz + dyz)/2 − dz² is +0.01, with z along the axis of Vzz. These counts move charge from anions to cations, so they compare only between sites with like neighbours, and to about 0.03 electron. A positive imbalance makes Vzz more positive, but uneven p orbitals, which aren't counted, often outweigh it.", "Where the asymmetry is near 1, Vzz's sign and axis say little."]}, "run_times": {"this_property": ["r²SCAN single point with electric field gradients (16 atoms, 96 k-points): 7 s on 16 vCPUs (AMD EPYC).", "r²SCAN single point (16 atoms, 96 k-points): 10 s on 16 vCPUs (AMD EPYC).", "Together these used 4.5 vCPU-minutes."]}}